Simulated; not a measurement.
{"material": "ZnS with Mg on 8.33% of the cation sites, stress-free", "series": ["Wurtzites with 4 Mg on cation sites, in a cell of 48 formula units, stress-free: the host changes", "ZnS with n Mg on cation sites, in a cell of 48 formula units, stress-free: the number n changes", "ZnS with 4 X on cation sites, in a cell of 48 formula units, stress-free: the element X changes"], "method": "Plane-wave PAW DFT in our DFT code, with static nuclei, in a neutral periodic cell of 48 formula units, Zn44Mg4S48. Structures were searched with the learned potential PET-MAD, which also proposed the steps, and relaxed on r²SCAN+rVV10's forces at the k-point (¼, ¼, ¼). Values in r²SCAN, PBEsol and LDA are each relaxed again in that functional, on its own lattice, and HSE06's are single points on the r²SCAN+rVV10 structures. Energies, gaps and charges are taken on four k-points that include Γ, after a search for lower electronic states, which also tries spin in the main method, and in the others if the gap is narrow. A gap is between the last filled and the first empty level there, a defect's included. The smooth cutoff is centred at 570 eV, or 510 eV in HSE06. The cell's size and c/a are free, and it keeps its hexagonal or cubic shape. The cations are in one fixed quasi-random arrangement. Coordinations are Hoppe's effective ones, with their weighted bond lengths. The layered structure is the wurtzite's own cell, relaxed with each column's mean buckling held at zero, so it needn't be a minimum. Rock salt and zinc blende have a quasi-random arrangement of their own. Two cells' levels are lined up by the mean electrostatic potential at their S atoms. There is no vibrational, surface or interface energy.", "known_errors": ["The checks against measurements give mean differences, for r²SCAN+rVV10 unless another method is named. Our marks were set beforehand. A value's is in brackets, and changes between compositions or stresses have to be within 50% of their size, with 80% going the right way.", "The lattice constant a, against AlScN and GaScN films: 0.8% off on 13 values (mark 1%); the changes are 31% off; 9 of 9 go the right way. This met our marks.", "The ratio c/a, against AlScN, AlBN, GaScN and ZnMgO films: 0.9% off on 20 values (mark 1.5%); the changes are 33% off; 12 of 12 go the right way. This met our marks.", "The HSE06 gap, against AlScN, AlBN, AlYN and ZnMgO films: 12% off on 13 values (mark 10%); the changes are 39% off; 7 of 8 go the right way. This missed our marks.", "The dopant's share past which rock salt is lower than wurtzite, against where it first appears in films: 33% off on 4 values (mark 25%). This missed our marks. It's 49% against 35 to 40% in AlScN, 37% against 58% in ZnMgO, and 19% against 30% in AlCrN.", "Other dopants weren't checked, nor the effects of vacancies or strain.", "VASP's r²SCAN+rVV10 differs by 1% on 7 energies (of 339 meV per formula unit on average).", "In undoped crystals, on 33 energies (of 350 meV per formula unit on average), the differences from the RPA are 3% for r²SCAN+rVV10, 5% for r²SCAN, 9% for PBEsol, 6% for LDA and 4% for HSE06.", "A doped cell's stress-free phases are searched twice, the second time harder. So a lower form may remain.", "Another quasi-random arrangement of the dopants changed 36 energies between phases by 5% on average, and 27 meV per formula unit at most."], "doubts": ["Some of these results are doubtful; see the notes after them."], "energy_over_the_wurtzite_phase_meV_per_formula_unit": {"layered hexagonal (held flat)": {"r²SCAN+rVV10": 323.6, "r²SCAN": 323.2, "PBEsol": 312.8, "LDA": 331.4, "HSE06": 311.9, "methods_agree_on_the_sign": "yes"}, "rock salt": {"r²SCAN+rVV10": 494.7, "LDA": 476.9, "HSE06": 572.0, "methods_agree_on_the_sign": "yes among these, but there is no value in r²SCAN and PBEsol"}, "zinc blende": {"r²SCAN+rVV10": -4.3, "r²SCAN": -3.8, "PBEsol": -4.0, "LDA": -5.4, "HSE06": -1.7, "methods_agree_on_the_sign": "too close to tell"}}, "lowest_of_these": {"r²SCAN+rVV10": "zinc blende", "r²SCAN": "zinc blende", "PBEsol": "zinc blende", "LDA": "zinc blende", "HSE06": "zinc blende or wurtzite (within 2 meV)"}, "changes": {"from": "ZnS, stress-free", "the layered hexagonal (held flat) phase's energy over the wurtzite phase's, in meV per formula unit": {"r²SCAN+rVV10": -26.1, "r²SCAN": -25.7, "PBEsol": -28.4, "LDA": -30.2, "HSE06": -23.2, "methods_agree_on_the_sign": "yes"}, "the zinc blende phase's energy over the wurtzite phase's, in meV per formula unit": {"r²SCAN+rVV10": 1.5, "r²SCAN": 1.5, "PBEsol": 1.6, "LDA": 1.5, "HSE06": 1.5, "methods_agree_on_the_sign": "too close to tell"}, "the wurtzite phase's gap, in eV": {"r²SCAN+rVV10": 0.09, "r²SCAN": 0.09, "PBEsol": 0.07, "LDA": 0.07, "HSE06": 0.07, "methods_agree_on_the_sign": "yes"}, "the wurtzite phase's last filled and first empty levels, in eV": {"HSE06": [-0.13, -0.06]}}, "phases": {"wurtzite": {"search": "PET-MAD relaxed 51 starts, of which 51 kept this phase, and r²SCAN+rVV10 refined 2.", "r²SCAN+rVV10": {"a_A": 3.809, "c_A": 6.246, "c_over_a": 1.64, "mean_u": 0.3744, "least_and_most_buckling_of_a_column_A": [0.74, 0.8], "volume_per_cation_site_A3": 39.24, "by_element": {"Zn": {"coordination": 4.0, "bond_A": 2.329, "bader_charge_e": 0.97}, "Mg": {"coordination": 4.0, "bond_A": 2.415, "bader_charge_e": 1.67}, "S": {"coordination": 4.0, "bond_A": 2.335, "bader_charge_e": -1.03}}}, "r²SCAN": {"a_A": 3.824, "c_A": 6.267}, "PBEsol": {"a_A": 3.801, "c_A": 6.231}, "LDA": {"a_A": 3.758, "c_A": 6.166}, "gap_eV": {"r²SCAN+rVV10": 2.87, "r²SCAN": 2.87, "PBEsol": 2.23, "LDA": 2.26, "HSE06": 3.57}}, "layered hexagonal (held flat)": {"r²SCAN+rVV10": {"a_A": 3.966, "c_A": 5.764, "c_over_a": 1.453, "mean_u": 0.5, "least_and_most_buckling_of_a_column_A": [0.0, 0.0], "volume_per_cation_site_A3": 39.27, "by_element": {"Zn": {"coordination": 3.4, "bond_A": 2.306, "bader_charge_e": 1.0}, "Mg": {"coordination": 4.5, "bond_A": 2.487, "bader_charge_e": 1.69}, "S": {"coordination": 3.4, "bond_A": 2.319, "bader_charge_e": -1.06}}}, "r²SCAN": {"a_A": 3.961, "c_A": 5.924}, "PBEsol": {"a_A": 3.97, "c_A": 5.664}, "LDA": {"a_A": 3.931, "c_A": 5.579}, "gap_eV": {"r²SCAN+rVV10": 1.99, "r²SCAN": 2.15, "PBEsol": 1.34, "LDA": 1.24, "HSE06": 2.69}, "last_filled_and_first_empty_levels'_shifts_from_the_wurtzite_phase_eV": {"HSE06": [0.15, -0.74]}}, "rock salt": {"search": "PET-MAD relaxed 67 starts, of which 20 kept this phase, and r²SCAN+rVV10 refined 6.", "r²SCAN+rVV10": {"a_A": 5.067, "volume_per_cation_site_A3": 32.52, "by_element": {"Zn": {"coordination": 5.8, "bond_A": 2.519, "bader_charge_e": 1.04}, "Mg": {"coordination": 6.0, "bond_A": 2.572, "bader_charge_e": 1.7}, "S": {"coordination": 5.8, "bond_A": 2.523, "bader_charge_e": -1.1}}}, "LDA": {"a_A": 4.995}, "gap_eV": {"r²SCAN+rVV10": 0.75, "LDA": 0.37, "HSE06": 1.28}, "last_filled_and_first_empty_levels'_shifts_from_the_wurtzite_phase_eV": {"HSE06": [0.15, -2.13]}}, "zinc blende": {"search": "PET-MAD relaxed 51 starts, of which 51 kept this phase, and r²SCAN+rVV10 refined 2.", "r²SCAN+rVV10": {"a_A": 5.392, "volume_per_cation_site_A3": 39.19, "by_element": {"Zn": {"coordination": 4.0, "bond_A": 2.328, "bader_charge_e": 0.97}, "Mg": {"coordination": 4.0, "bond_A": 2.415, "bader_charge_e": 1.67}, "S": {"coordination": 4.0, "bond_A": 2.334, "bader_charge_e": -1.02}}}, "r²SCAN": {"a_A": 5.413}, "PBEsol": {"a_A": 5.381}, "LDA": {"a_A": 5.321}, "gap_eV": {"r²SCAN+rVV10": 2.79, "r²SCAN": 2.79, "PBEsol": 2.16, "LDA": 2.2, "HSE06": 3.5}, "last_filled_and_first_empty_levels'_shifts_from_the_wurtzite_phase_eV": {"HSE06": [-0.01, -0.08]}}}, "r²SCAN+rVV10_structure_of_the_wurtzite_phase": {"cell_A": [[11.427, 0.0, 0.0], [0.0, 13.195, 0.0], [0.0, 0.0, 12.492]], "fractional_positions": {"Zn": "0.9996 0.0006 0.9998; 0.1661 0.2499 0.9996; 0.0006 0.1670 0.2504; 0.1647 0.4165 0.2482; 0.9978 0.9999 0.5002; 0.1643 0.2504 0.5006; 0.0000 0.1671 0.7497; 0.1646 0.4167 0.7519; 0.9994 0.5000 0.9999; 0.1659 0.7498 0.9998; 0.0009 0.6666 0.2504; 0.1649 0.9160 0.2482; 0.9977 0.4995 0.5003; 0.1640 0.7504 0.5000; 0.0002 0.6662 0.7498; 0.1647 0.9164 0.7520; 0.3330 0.0000 0.0005; 0.5004 0.2487 0.0015; 0.3318 0.1676 0.2488; 0.5007 0.4140 0.2490; 0.5024 0.2485 0.4984; 0.3322 0.1652 0.7515; 0.3324 0.5005 0.0027; 0.4993 0.7507 0.9980; 0.3318 0.6687 0.2490; 0.5000 0.9180 0.2483; 0.5017 0.7512 0.5022; 0.3314 0.6690 0.7514; 0.5007 0.9168 0.7517; 0.6674 0.0004 0.0000; 0.8336 0.2496 0.9998; 0.6676 0.1660 0.2500; 0.8347 0.4143 0.2498; 0.6694 0.9995 0.5002; 0.8336 0.2495 0.5003; 0.6677 0.1645 0.7499; 0.8352 0.4162 0.7503; 0.6678 0.4992 0.9999; 0.8348 0.7508 0.9983; 0.8350 0.9185 0.2498; 0.6704 0.4996 0.5006; 0.8344 0.7503 0.5017; 0.6683 0.6684 0.7505; 0.8344 0.9174 0.7502", "Mg": "0.3330 0.0001 0.4987; 0.5001 0.4157 0.7503; 0.3324 0.5010 0.4966; 0.6671 0.6672 0.2490", "S": "0.0004 0.0016 0.1863; 0.1658 0.2504 0.1860; 0.9993 0.1658 0.4373; 0.1595 0.4144 0.4343; 0.0001 0.0008 0.6871; 0.1668 0.2503 0.6877; 0.9999 0.1667 0.9364; 0.1663 0.4168 0.9386; 0.9990 0.5005 0.1865; 0.1656 0.7498 0.1861; 0.9990 0.6655 0.4373; 0.1599 0.9148 0.4344; 0.9999 0.4999 0.6870; 0.1653 0.7511 0.6870; 0.0002 0.6661 0.9363; 0.1660 0.9166 0.9385; 0.3321 0.0006 0.1878; 0.5002 0.2476 0.1877; 0.3323 0.1729 0.4348; 0.5069 0.4144 0.4359; 0.3323 0.9985 0.6926; 0.5000 0.2431 0.6849; 0.3331 0.1668 0.9382; 0.4993 0.4162 0.9438; 0.3333 0.5002 0.1900; 0.4948 0.7531 0.1838; 0.3334 0.6744 0.4352; 0.5065 0.9151 0.4347; 0.3275 0.5032 0.6900; 0.4998 0.7502 0.6891; 0.3325 0.6667 0.9379; 0.5004 0.9176 0.9380; 0.6676 0.0000 0.1865; 0.8341 0.2486 0.1867; 0.6685 0.1653 0.4367; 0.8339 0.4152 0.4365; 0.6674 0.9985 0.6870; 0.8331 0.2497 0.6871; 0.6669 0.1667 0.9368; 0.8339 0.4160 0.9368; 0.6678 0.4943 0.1858; 0.8395 0.7536 0.1846; 0.6675 0.6665 0.4428; 0.8338 0.9158 0.4366; 0.6726 0.5027 0.6867; 0.8348 0.7512 0.6883; 0.6670 0.6667 0.9379; 0.8335 0.9174 0.9366"}}, "notes_on_the_results": {"doubts": ["In r²SCAN, the rock salt phase distorted past our own limit of 0.40 Å rms. It ended 0.59 Å rms from that lattice's sites.", "In PBEsol, the rock salt phase distorted past our own limit of 0.40 Å rms. It ended 0.56 Å rms from that lattice's sites."]}, "run_times": ["one phase's search with PET-MAD, and its r²SCAN+rVV10 relaxations in our DFT code, 6 runs (96 atoms): 124 to 1,055 s each on 8 vCPUs (AMD EPYC, AMD EPYC 9755, Intel Xeon).", "one route's r²SCAN+rVV10 relaxations and elastic bands in our DFT code, with starts and steps from PET-MAD (96 atoms): 1,456 s on 8 vCPUs (AMD EPYC 9755).", "r²SCAN+rVV10 single points in our DFT code, with a search for lower electronic states and Bader charges (96 atoms): 999 s on 8 vCPUs (AMD EPYC 9755).", "the phases, bands and saddle relaxed again in r²SCAN, in our DFT code, with steps from PET-MAD (96 atoms): 1,697 s on 8 vCPUs (AMD EPYC 9755).", "r²SCAN single points in our DFT code, with a search for lower electronic states (96 atoms): 182 s on 8 vCPUs (AMD EPYC 9755).", "the phases, bands and saddle relaxed again in PBEsol, in our DFT code, with steps from PET-MAD (96 atoms): 855 s on 8 vCPUs (AMD EPYC 9755).", "PBEsol single points in our DFT code, with a search for lower electronic states (96 atoms): 180 s on 8 vCPUs (AMD EPYC 9755).", "the phases, bands and saddle relaxed again in LDA, in our DFT code, with steps from PET-MAD (96 atoms): 1,057 s on 8 vCPUs (AMD EPYC 9755).", "LDA single points in our DFT code, with a search for lower electronic states (96 atoms): 246 s on 8 vCPUs (AMD EPYC 9755).", "HSE06 single points in our DFT code, with a search for lower electronic states (96 atoms): 71 s on one H100."]}